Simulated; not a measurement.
{"formula": "LaAg3Zn", "space_group": "I4mm", "property": "plasma frequency and Fermi velocity", "method": {"name": "r²SCAN", "program": "The DFT code and BoltzTraP2 26.3.1", "known_error": "In our tests on 28 metals, its plasma frequencies missed the measured ones by 13% in the median and were mostly too high, most of all in the magnets Fe and FeSn, at 1.7 and 2.6 times the measured."}, "notes": ["BoltzTraP2 interpolated the bands from 180 irreducible k-points. The sums over the Fermi surface are at 300 K, without spin–orbit coupling. The plasma frequency is Drude's, unscreened. All electrons are taken to have one mean free path λ, which isn't calculated. Correlations that make electrons heavier are left out."], "structure": {"cell": {"a": 4.258, "c": 11.888}, "sites": [["La", "2a", 0, 0, 0], ["Ag", "2a", 0, 0, 0.3917], ["Ag", "4b", 0, 0.5, 0.2387], ["Zn", "2a", 0, 0, 0.6099]], "relaxed_in": "r²SCAN", "starting_structure": "a calculated one from the Alexandria database"}, "values": {"plasma_frequency_eV": 4.36, "rms_fermi_velocity_1e5_m_per_s": 5.31, "resistivity_times_mean_free_path_1e-16_ohm_m2": 14.6, "lowest_plasma_frequency_eV": 4.22, "highest_plasma_frequency_eV": 4.63, "resistivity_times_mean_free_path_along_best_axis_1e-16_ohm_m2": 14.0, "resistivity_times_mean_free_path_along_worst_axis_1e-16_ohm_m2": 15.0}, "ground_state": {"method": "r²SCAN", "program": "dft", "energy_above_hull_meV_per_atom": 59, "magnetic_order": "none"}, "notes_on_the_results": {"notes": ["The plasma frequency is 4.22 eV in the ab plane and 4.63 along c, with a root mean square of 4.36. On their own k-mesh, these sums have 0.56 states per eV and atom at the Fermi level.", "The resistivity times λ is 15.0 × 10⁻¹⁶ Ω m² in the ab plane and 14.0 along c, with a harmonic mean of 14.6.", "The remaining notes are on the crystal's structure and ground state.", "The crystal's relaxation began in space group Imm2 with 5 atoms in the primitive cell, and ended within 0.03 Å of the higher symmetry of space group I4mm."]}, "run_times": {"this_property": ["r²SCAN single point with band energies, 3 runs (5 atoms, 400 k-points): from 15 s (bands at 87 k-points) to 29 s (bands at 320 k-points) on 4 vCPUs, summing to 66 s.", "BoltzTraP2, band interpolation and Boltzmann transport, 2 runs (5 atoms, 5 bands): 7 s (87 irreducible k-points) and 8 s (180 irreducible k-points) on 4 vCPUs (AMD EPYC).", "Together these used 5.4 vCPU-minutes."]}}